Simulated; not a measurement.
{"step": "BHOC(CH3)(CHC(CH3)(O))* → BOC(CH3)(CHC(CH3)(O))* + H*", "face": "Ir(100)", "about": "Part of a network of reactions for the thermal atomic layer deposition of Ir on itself. The slab was cut from the crystal at rev-vdW-DF2's lattice (a = 3.859 Å), and is 7.7 Å thick, with its lowest 60% of atoms held. In rev-vdW-DF2 its surface energy is 22% above that of the lowest face that was tried, (111). In rev-vdW-DF2's tests of this slab with Cl, CO and an adatom, a finer k-mesh than the energies' moved an energy of adsorption by up to 0.009 eV (0.5%), a wider cell (where the site was the same) by 0.02 eV (0.9%), and more held layers by 0.06 eV (3.3%), where the percentages are of those energies' mean size. This face is as it was cut. A real clean Ir(100) takes on a denser, nearly hexagonal top layer, which many adsorbates undo, and which wasn't calculated.", "method": "Plane-wave PAW DFT in our DFT code. rev-vdW-DF2 made the structures and vibrations, from starts that learned potentials proposed, and r²SCAN+rVV10, optB88-vdW and RPBE are single points on those structures. optB88-vdW is close kin to rev-vdW-DF2, so their agreement shows little, and RPBE has no dispersion, so it binds large fragments too weakly. A star marks what is adsorbed. Each fragment is alone in its cell on a clean face, where a film that grows is crowded and rough. Energies are electronic, with no zero-point energy unless they say so. The slab is Ir80, with its lowest 48 atoms held, in a cell of 1.19 nm² by 25 Å, with a dipole correction. Its k-mesh is 2×2 shifted for structures and 3×3 shifted for energies, which are extrapolated from a Gaussian smearing of 0.2 eV. Each energy had a search for lower electronic states. rev-vdW-DF2's also tested for a magnet, and the other methods have spin only where it found one. Wavenumbers are with the slab held still, so by the reduced mass the stretch of a bond to one of its atoms is too low, by up to about half where that atom is much the lighter. Reactants and products are each at their lowest found, and apart, from runs that aren't among those timed here. Atoms count as bonded within 1.22 times the sum of their covalent radii plus 0.1 Å, and hollows of different stacking aren't told apart.", "search": "The learned potential PET-MAD began 18 scans and 40 guesses with the bonds half made, and refined the lowest, which it also tried at 24 other places. Another learned potential climbed from 32 copies of the lowest tops. DFT tried 2 of the lowest paths, and a lower one may exist. Moves between sites and conformers are taken to be faster than the step. One calculator jumped between all these structures, which is the likely cause of any warning on its trajectory's energy.", "known_errors": ["Against 15 barriers of small molecules on Ru, Rh, Ir and NiAl, derived from measurements (three are those of functionals that match molecular beams, one of them RPBE), the mean absolute error was 0.41 eV (46% of the mean size) in rev-vdW-DF2, 0.50 (55%) in r²SCAN+rVV10, 0.35 (39%) in optB88-vdW and 0.16 (18%) in RPBE. On average rev-vdW-DF2 put the 7 from the gas 0.56 eV (77%) too low, the 5 splittings on the surface 0.29 eV (31%) too low and the 3 recombinations 0.28 eV (22%) too high. In rev-vdW-DF2, 29 differences between them of over 0.2 eV (0.87 on average) were 58% off, and 86% had the right sign. So rev-vdW-DF2 missed our pass mark (0.2 eV and 25%, with differences under 50% off and 85% right in sign). RPBE met it. Trends between faces are barely tested. No measured case had a halogen, a precursor or a large ligand, or was on Mo or a silicide.", "A random 162 steps were searched again on PET-MAD alone, about three times as hard and from another seed. In rev-vdW-DF2 its top was over 0.1 eV lower (about 14% of a typical barrier) in 24, and that much higher in 11. Only 10 of the lower ones were converged saddles that lead to the products, and those were at most 0.5 eV lower.", "As a test of the program alone, VASP made r²SCAN+rVV10 single points on the same structures for 1099 steps of smaller fragments without spin. Its barriers differed from our DFT code's by a mean 0.004 eV (0.6% of their mean size), and by at most 0.03."], "outcome": "The top is a saddle that was converged on DFT's forces, with a negative curvature along its mode. DFT relaxations from its two sides gave the structures before and after it. Those could stop at 0.05 eV/Å, so either may be a shelf and no true minimum. The saddle's mode hardly changes the reacting B–H distance, so it's mainly another motion, such as a turn, a slide or an approach to the slab.", "top_above_the_reactants_eV": {"rev-vdW-DF2": 0.1, "r²SCAN+rVV10": 0.14, "optB88-vdW": 0.12, "RPBE": 0.07, "range": "0.07 eV, 65% of their mean size (0.04 eV without RPBE)"}, "reaction_energy_eV": {"rev-vdW-DF2": -1.0, "r²SCAN+rVV10": -1.13, "optB88-vdW": -0.82, "RPBE": -1.06, "range": "0.31 eV, 31% of their mean size (0.31 eV without RPBE)", "signs": "agree"}, "rates": {"about": "By transition-state theory, at kT/h over the highest in free energy of the top and the two sides, with no tunnelling, diffusion or count of equivalent paths. Where two fragments meet, a constant is per site, and is to be multiplied by both coverages. The adsorbate's atoms vibrate harmonically on a rigid slab, with imaginary modes and those under 50 cm⁻¹ raised to that, which understates the entropy of what is loosely bound.", "°C": [200, 300, 400], "forward": {"rev-vdW-DF2_zero_point_change_to_the_top_eV": -0.05, "rev-vdW-DF2_prefactor_over_the_top_at_300_°C_per_s": "6.0e+12", "log10_rate_constant_per_s": {"rev-vdW-DF2": [12.3, 12.4, 12.5], "r²SCAN+rVV10": [11.8, 12.0, 12.1], "optB88-vdW": [12.1, 12.2, 12.3], "RPBE": [12.6, 12.7, 12.7], "range": [0.8, 0.7, 0.6], "range_without_RPBE": [0.5, 0.4, 0.4]}}, "backward": {"rev-vdW-DF2_zero_point_change_to_the_top_eV": 0.05, "rev-vdW-DF2_prefactor_over_the_top_at_300_°C_per_s": "8.1e+12", "log10_rate_constant_per_s": {"rev-vdW-DF2": [0.6, 2.8, 4.3], "r²SCAN+rVV10": [-1.2, 1.3, 3.0], "optB88-vdW": [2.3, 4.2, 5.5], "RPBE": [0.4, 2.6, 4.1], "range": [3.5, 2.9, 2.5], "range_without_RPBE": [3.5, 2.9, 2.5]}}}, "in_rev-vdW-DF2": {"apart": {"BHOC(CH3)(CHC(CH3)(O))*": "B to 1 Ir; C to 1 Ir (×3); O to 2 Ir", "BOC(CH3)(CHC(CH3)(O))*": "B to 4 Ir; C to 1 Ir (×2); C to 2 Ir; O to 1 Ir", "H*": "H to 2 Ir"}, "along_the_path": {"before": {"eV_against_the_top_on_the_structures_mesh": -0.08, "parting_B1–H2_Å": 1.21, "bonded": "B to 1 Ir; C to 1 Ir (×3); O to 1 Ir"}, "top": {"eV_against_the_top_on_the_structures_mesh": 0.0, "parting_B1–H2_Å": 1.23, "bonded": "B to 2 Ir; C to 1 Ir (×3); O to 1 Ir"}, "after": {"eV_against_the_top_on_the_structures_mesh": -1.03, "parting_B1–H2_Å": 2.56, "bonded": "B to 4 Ir; H to 1 Ir; C to 1 Ir (×2); C to 2 Ir; O to 1 Ir"}}, "at_the_top": {"bonds_to_the_slab_Å": {"B1–Ir(s)": [2.08, 2.61], "C4–Ir(s)": [2.1], "C9–Ir(s)": [2.29], "C11–Ir(s)": [2.2], "O16–Ir(s)": [2.02]}, "own_bonds_Å": {"B1–H2": 1.23, "B1–O3": 1.38, "O3–C4": 1.43, "C4–C5": 1.51, "C4–C9": 1.49, "C9–C11": 1.46, "C11–C12": 1.51, "C11–O16": 1.36}, "bader_charge_e": -0.23, "bader_charges_e": {"B1": 1.45, "O3": -1.28, "C4": 0.38, "C5": 0.03, "C9": -0.1, "C11": 0.53, "C12": 0.03, "O16": -0.97}, "work_function_eV": {"clean": 5.81, "with_it": 5.18}, "d_band_centre_of_the_bonded_atoms_when_clean_eV": -2.02, "largest_move_of_a_slab_atom_Å": 0.14, "wavenumbers_cm-1": "246i 69 104 123 178 195 222 238 249 289 301 330 362 400 436 473 533 548 587 618 748 810 859 906 960 982 992 1012 1047 1108 1155 1182 1226 1330 1343 1348 1397 1409 1417 1418 2287 2910 2917 2975 2982 3021 3030 3037", "structure_Å": "B1 0.00 0.00 1.83; H2 -0.77 -0.82 2.33; O3 1.06 0.35 2.63; C4 2.21 1.05 2.14; C5 3.41 0.54 2.90; H6 3.25 0.73 3.98; H7 3.51 -0.55 2.76; H8 4.34 1.04 2.59; C9 2.00 2.53 2.10; H10 1.02 2.82 2.47; C11 2.99 3.60 2.15; C12 2.68 4.80 3.02; H13 3.24 5.68 2.66; H14 1.61 5.03 3.04; H15 3.03 4.58 4.04; O16 4.32 3.37 2.01; Ir(s) -0.53 -1.83 0.05; Ir(s) -0.54 0.88 0.03; Ir(s) 2.22 0.88 0.04; Ir(s) 2.13 3.67 0.12; Ir(s) 4.92 3.62 0.09"}}, "run_times": ["a search for a fragment's poses with the learned potential PET-MAD (96 atoms): 920 s on 16 vCPUs (Intel Xeon).", "a search for a step's saddles with the learned potential PET-MAD (96 atoms): 1,816 s on 16 vCPUs (Intel Xeon).", "rev-vdW-DF2 search for a saddle and its ends in our DFT code, with the learned potential PET-MAD choosing the steps, 2 runs (96 atoms): 590 to 1,191 s each on 16 vCPUs (AMD EPYC, Intel Xeon).", "rev-vdW-DF2 relaxation of a slab in our DFT code (80 atoms): 58 s on 16 vCPUs (Intel Xeon).", "rev-vdW-DF2 single point on a slab in our DFT code, with a search for lower electronic states, 3 runs (80 to 96 atoms): 29 to 641 s each on 16 vCPUs (AMD EPYC, Intel Xeon).", "r²SCAN+rVV10 single point on a slab in our DFT code, with a search for lower electronic states, 2 runs (80 to 96 atoms): 193 to 342 s each on 16 vCPUs (AMD EPYC, Intel Xeon).", "optB88-vdW single point on a slab in our DFT code, with a search for lower electronic states, 2 runs (80 to 96 atoms): 49 to 77 s each on 16 vCPUs (AMD EPYC, Intel Xeon).", "RPBE single point on a slab in our DFT code, with a search for lower electronic states, 2 runs (80 to 96 atoms): 56 to 69 s each on 16 vCPUs (AMD EPYC).", "searches for saddles and their ends with a learned potential, and not DFT (96 atoms): 24 s on one shared H100.", "rev-vdW-DF2 force constants of an adsorbate by finite differences in our DFT code, 3 runs (96 atoms): 816 to 925 s each on 16 vCPUs (AMD EPYC, Intel Xeon)."]}